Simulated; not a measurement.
{"formula": "BaSc2Pt2", "space_group": "I4/mmm", "property": "Bader charges", "method": {"name": "r²SCAN, with Bader's analysis of the density", "program": "our DFT code", "known_error": "In our tests on over 100 crystals, our DFT code's and VASP's mean charges of an element differed by 0.01 e in the median, and by about 0.3 e at most, in perchlorates, where our DFT code's match a calculation with all the electrons."}, "notes": ["A Bader charge is not an oxidation state: in a salt it's usually smaller, and in an alloy it also counts how the atoms share the space.", "Our own script averages the atoms' charges, and gives any maximum of the density on a bond between two like atoms of a non-metal or metalloid to those atoms.", "Electrons between the atoms, as in an electride, count as an atom's unless the density has a maximum there.", "The values leave out spin–orbit coupling."], "caution": "The crystal's structure or ground state is in some doubt; see the notes after the results.", "values": {"mean_charges_e": {"Ba": 1.19, "Sc": 1.49, "Pt": -2.08}, "mean_basin_volumes_Å3": {"Ba": 26.8, "Sc": 12.5, "Pt": 35.2}}, "structure": {"cell": {"a": 4.538, "c": 11.851}, "sites": [["Ba", "2a", 0, 0, 0], ["Sc", "4d", 0, 0.5, 0.25], ["Pt", "4e", 0, 0, 0.3778]], "relaxed_in": "r²SCAN", "starting_structure": "a calculated one from the Alexandria database"}, "ground_state": {"method": "r²SCAN", "program": "our DFT code", "energy_above_hull_meV_per_atom": 57, "magnetic_order": "none"}, "notes_on_the_results": {"notes": ["The remaining notes are on the crystal's structure and ground state.", "Spin–orbit coupling takes the ground state's density of states at the Fermi level from 0.72 to 0.54 per eV per atom. So large a change may come from a sharp peak, and is then unreliable."]}, "run_times": {"this_property": ["Our DFT code, r²SCAN single point with Bader charges (5 atoms, 864 k-points): 15 s on 4 vCPUs (AMD EPYC)."]}}